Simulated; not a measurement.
{"formula": "Ca2PtO4", "space_group": "Pbam", "property": "band gap under pressure", "method": {"name": "r²SCAN, from cells of slightly less and more volume with the shape and atoms relaxed, at 0 K", "program": "dft", "known_error": "In our tests of r²SCAN on nine mostly stiff crystals without moments, the gap's dE/d ln V was on average 1.0 eV from the measured one and its dE/dP 7 meV per GPa, though a soft crystal's error per GPa can be many times that."}, "notes": ["The slopes leave out spin–orbit coupling, which can change them.", "The remaining notes are on the crystal's structure and ground state.", "In our tests on compounds of Rh, Ir, Pd, Pt or Au with oxygen or a halogen, the gap in r²SCAN was typically 30 to 50% narrower than HSE06's, which may itself be too wide."], "caution": "Some of these results are doubtful; see the notes after them.", "values": {"gap_slope_with_pressure_meV_per_GPa": 5.2, "gap_slope_with_log_volume_eV": -0.68, "least_direct_gap_slope_with_log_volume_eV": -1.2, "hydrostatic_bulk_modulus_GPa": 131}, "structure": {"cell": {"a": 5.736, "b": 9.49, "c": 3.226}, "sites": [["Ca", "4g", 0.0781, 0.3154, 0], ["Pt", "2b", 0, 0, 0.5], ["O", "4g", 0.2127, 0.048, 0], ["O", "4h", 0.137, 0.8026, 0.5]], "relaxed_in": "r²SCAN", "starting_structure": "a calculated one from the Open Quantum Materials Database"}, "ground_state": {"method": "r²SCAN", "program": "dft", "energy_above_hull_meV_per_atom": 0, "band_gap_eV": 1.41, "band_gap_with_spin_orbit_eV": 1.46, "magnetic_order": "none"}, "notes_on_the_results": {"notes": ["With 2% less and more volume (steps of 0.02 in ln V), and the shape and atoms relaxed, the pressure changes by +2.77 and −2.48 GPa, which is a bulk modulus of 131 GPa. Each 1% of volume changes a by 0.37%, b by 0.39% and c by 0.24%.", "The r²SCAN gap changes by +13 meV when squeezed and by −14 meV when stretched, so dE/d ln V is −0.68 eV and dE/dP is 5.2 meV per GPa.", "The least direct gap changes by +24 meV when squeezed and by −24 meV when stretched, so its dE/d ln V is −1.20 eV and its dE/dP is 9.1 meV per GPa.", "A slope of under 1 eV in the volume is within the method's error, so even its sign is unsure."]}, "run_times": {"this_property": ["r²SCAN relaxation in a fixed cell, 8 runs (14 atoms, 210 k-points): from 7 s (1 step) to 23 s (4 steps) on 16 vCPUs (AMD EPYC), summing to 1.7 min.", "r²SCAN single point with band energies, 3 runs (14 atoms, 60 k-points, bands at 89 k-points): 6 to 11 s each on 16 vCPUs (AMD EPYC), summing to 26 s.", "Together these used 34 vCPU-minutes."]}}